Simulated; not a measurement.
{"formula": "CaTi2Pt2", "space_group": "I4/mmm", "property": "relaxed structure and formation energy", "method": {"name": "r²SCAN", "program": "dft", "known_error": "On alloys and other crystals with few anions or none in our tests, it missed measured formation enthalpies by 0.05 eV per atom and volumes by 1.5% on average. Its competing phases and elements may have used any of our builds. Put on one zero, their energies agreed within 0.13 meV per atom in nine of ten, but about one magnetic run in fifty ended in another state."}, "notes": ["A learned potential took the relaxation's first steps, and DFT finished it. No distortion of lower symmetry was looked for, except any that an order of spins or orbitals brings, so the crystal may be unstable against one.", "The values with spin–orbit coupling rest on a further run, with no atom moved. All the others leave it out.", "The hull is built from a list of measured and predicted phases of these elements, in the same method. Most of those were relaxed by a learned potential and then loosely by DFT, which in a few left the potential's cell as it was.", "In our tests the cohesive energies of 22 transition metals missed by 0.4 eV per atom on average, and a compound carries its elements' errors in proportion.", "The states at the Fermi level are averaged over about 0.1 eV.", "The formation energy is relative to fcc Ca, ω-Ti (lower in r²SCAN than its usual form) and fcc Pt.", "Our list of phases has no other structure of this formula, so none was compared."], "structure": {"cell": {"a": 4.369, "c": 10.52}, "sites": [["Ca", "2a", 0, 0, 0], ["Ti", "4d", 0, 0.5, 0.25], ["Pt", "4e", 0, 0, 0.3749]], "relaxed_in": "r²SCAN", "before_relaxation": {"source": "a calculated one from the Alexandria database", "space_group": "I4/mmm", "cell": {"a": 4.381, "c": 10.616}, "sites": [["Ca", "2a", 0, 0, 0], ["Ti", "4d", 0, 0.5, 0.25], ["Pt", "4e", 0, 0, 0.3748]]}}, "values": {"formation_energy_eV_per_atom": -0.893, "energy_above_hull_meV_per_atom": 7, "cohesive_energy_eV_per_atom": 5.46, "band_gap_eV": 0.0, "states_at_fermi_level_per_eV_per_atom": 0.53, "unenhanced_sommerfeld_coefficient_mJ_per_K2_per_mol_of_atoms": 1.25, "density_g_per_cm3": 8.7, "volume_Å3_per_atom": 20.08, "magnetic_order": "none", "formation_energy_with_spin_orbit_eV_per_atom": -0.893, "band_gap_with_spin_orbit_eV": 0.0, "states_at_fermi_level_with_spin_orbit_per_eV_per_atom": 0.53, "dimensions_of_bonding": 3, "is_polar": false, "nearest_neighbours_Å": {"Ti–Pt": 2.55, "Ca–Pt": 3.36}, "neighbours": {"Ca": "8 Pt at 3.36 Å and 8 Ti at 3.42 Å", "Ti": "4 Pt at 2.55 Å, 4 Ti at 3.09 Å and 4 Ca at 3.42 Å [distorted cuboctahedron]", "Pt": "4 Ti at 2.55 Å, 1 Pt at 2.63 Å and 4 Ca at 3.36 Å"}, "lowest_mixture_of_other_formulas": [{"formula": "Ti5Pt3", "space_group": "P-4m2", "share_of_atoms": 0.533, "formation_energy_eV_per_atom": -0.866, "structure_is_by_analogy": true}, {"formula": "Ca3Pt2", "space_group": "R-3", "share_of_atoms": 0.333, "formation_energy_eV_per_atom": -0.911, "structure_is_from": "the Materials Project"}, {"formula": "TiPt", "space_group": "P2_1/m", "share_of_atoms": 0.133, "formation_energy_eV_per_atom": -1.005, "structure_is_by_analogy": true}], "energy_above_that_mixture_meV_per_atom": 7}, "notes_on_the_results": {"notes": ["No lower state came from starting with parallel or opposed spins."]}, "run_times": {"relaxation_and_ground_state": ["The learned potential PET-MAD, first guess at the structure, which DFT may not use (5 atoms): 15 s on 4 vCPUs (AMD EPYC).", "r²SCAN single point, 13 runs: from 6 s (5 atoms, 400 k-points, light settings) to 25 s (10 atoms, 216 k-points, spin-polarised, light settings) on 4 vCPUs (AMD EPYC), summing to 2.6 min.", "r²SCAN relaxation (5 atoms, 400 k-points, 5 steps): 13 s on 4 vCPUs (AMD EPYC).", "r²SCAN single point with band energies (5 atoms, 512 k-points, bands at 199 k-points): 12 s on 4 vCPUs (AMD EPYC).", "r²SCAN single point with density of states (5 atoms, 243 k-points, 1,944-point k-mesh for the density of states): 11 s on 4 vCPUs (AMD EPYC).", "r²SCAN+SOC single point with density of states (5 atoms, 243 k-points, 1,944-point k-mesh for the density of states): 13 s on 16 vCPUs (AMD EPYC).", "Together these used 17 vCPU-minutes."]}}